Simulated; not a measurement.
{"formula": "Y2Mn2O7", "space_group": "Fd-3m", "property": "lattice thermal conductivity", "of": {"temperature_K": 600}, "method": {"name": "the phonons' Boltzmann equation with three-phonon, four-phonon and isotope scattering but none by spins, and wave-like tunnelling between branches, on forces from r²SCAN+U", "program": "The DFT code, phono3py 4.13 and FourPhonon 1.3, with our own scripts for the force constants", "known_error": "In our test of r²SCAN near 300 K on 7 crystals with such strongly damped phonons, it was typically a factor of 1.4 from the measured value, and mostly too low. None of those was a metal or a magnet, or held hydrogen."}, "notes": ["The conductivity is a mean over directions, for the perfect lattice as it is at 0 K, whether or not that survives to this temperature.", "The force constants were fitted to the forces in 32 randomly displaced supercells, with Born charges found by perturbation theory with PBEsol+U, on the crystal as relaxed in that, with a U of 3.9 eV on Mn.", "The forces are those of the ferromagnetic state that was calculated, at 0 K. Heat that the spins carry is left out, and so is their scattering of phonons. That scattering would lower the lattice's part, above all where the spins are disordered. In our test at 300 K, MnF₂, MnO and MnTe, and NiO and Fe₂O₃ with a U, came out at 0.7 to 1.4 times their measured conductivities, but Cr₂O₃ at 3.4 times.", "The strongest bonds set the cubic forces' share, which says little of a loosely held atom.", "The carriers' medians are weighted by the heat that each mode carries, and that of the free path needn't be the product of the other two. These medians follow whichever modes still carry the heat, so more scattering can raise them.", "Branches are counted from the lowest at each wavevector.", "The phonons' mesh has 343 wavevectors, and a listed mode's share of the heat is that of all its equivalent wavevectors together. The modes nearest Γ also stand for the longer waves that the mesh misses, so their shares, and those of the lowest frequencies, depend on the mesh. The four-phonon rates are sampled at random, so the lifetime and share of a mode that is scattered mostly that way can be far off.", "Tunnelling between branches is in the conductivity, and is left out of the shares of the heat and of the medians.", "The grains' walls are taken to scatter every phonon.", "The heat capacity and the diffusivity too are the vibrations' alone.", "Wavevectors q are in the reciprocal axes of the conventional cell.", "The remaining notes are on the crystal's structure and ground state.", "In our tests on oxides, the gap in r²SCAN with a U missed measured ones by 0.5 eV on average, and was about as often too wide as too narrow.", "r²SCAN+U can choose the wrong magnetic order, or give one to a crystal that really has none."], "caution": "Some of these results are doubtful; see the notes after them.", "values": {"conductivity_W_per_m_K": 3.1, "isotopically_pure_conductivity_W_per_m_K": 3.1, "conductivity_in_100_nm_grains_W_per_m_K": 2.5, "frequency_below_which_heat_is_carried_in_100_nm_grains_cm-1": {"50%": 91, "90%": 359}, "percent_of_heat_by_the_lowest_three_branches_in_100_nm_grains": 52, "lattice_thermal_diffusivity_mm2_per_s": 0.89, "isochoric_heat_capacity_MJ_per_m3_K": 3.45, "heat_carriers": {"median_free_path_nm": 16, "median_speed_km_per_s": 4.1, "median_lifetime_ps": 2.9, "percent_of_heat_capacity_that_carries_half_the_heat": 0.37}, "frequency_below_which_heat_is_carried_cm-1": {"50%": 70, "90%": 323}, "percent_of_heat_by_frequency_cm-1": {"0 to 50": 31, "50 to 100": 32, "100 to 150": 16, "150 to 200": 3, "200 to 250": 5, "250 to 300": 3, "300 to 350": 3, "350 to 400": 2, "400 to 450": 1, "over 450": 5}, "percent_of_heat_by_branch": {"1": 27, "2": 25, "3": 11, "4": 2, "5": 1, "6": 10, "7 to 66": 25}, "modes_that_carry_the_most_heat": [{"branch": 2, "at": "q = (1/7, 1/7, 1/7)", "equivalent_wavevectors": 8, "frequency_cm-1": 38, "speed_km_per_s": 4.4, "lifetime_ps": 21, "percent_of_heat": 12.6}, {"branch": 1, "at": "q = (1/7, 1/7, 1/7)", "equivalent_wavevectors": 8, "frequency_cm-1": 38, "speed_km_per_s": 4.4, "lifetime_ps": 21, "percent_of_heat": 12.6}, {"branch": 1, "at": "q = (2/7, 2/7, 0)", "equivalent_wavevectors": 12, "frequency_cm-1": 59, "speed_km_per_s": 3.8, "lifetime_ps": 15, "percent_of_heat": 8.0}, {"branch": 6, "at": "q = (3/7, 1/7, 1/7)", "equivalent_wavevectors": 24, "frequency_cm-1": 122, "speed_km_per_s": 6.3, "lifetime_ps": 1.9, "percent_of_heat": 5.0}, {"branch": 3, "at": "q = (2/7, 0, 0)", "equivalent_wavevectors": 6, "frequency_cm-1": 76, "speed_km_per_s": 7.6, "lifetime_ps": 3.2, "percent_of_heat": 4.1}, {"branch": 3, "at": "q = (1/7, 1/7, 1/7)", "equivalent_wavevectors": 8, "frequency_cm-1": 68, "speed_km_per_s": 7.9, "lifetime_ps": 2.1, "percent_of_heat": 4.0}, {"branch": 2, "at": "q = (3/7, 1/7, 1/7)", "equivalent_wavevectors": 24, "frequency_cm-1": 70, "speed_km_per_s": 3.7, "lifetime_ps": 4.2, "percent_of_heat": 3.9}, {"branch": 6, "at": "q = (2/7, 2/7, 0)", "equivalent_wavevectors": 12, "frequency_cm-1": 107, "speed_km_per_s": 7.0, "lifetime_ps": 1.8, "percent_of_heat": 3.2}], "heat_capacity_weighted_anharmonic_linewidth_percent_of_frequency": 4.9, "cubic_forces_at_classical_thermal_displacements_percent_of_harmonic": 18, "four_phonon_percent_of_heat_carrying_phonons_scattering": 20, "tunnelling_percent_of_conductivity": 25}, "structure": {"origin_choice": 2, "cell": {"a": 9.915}, "sites": [["Y", "16c", 0, 0, 0], ["Mn", "16d", 0.5, 0.5, 0.5], ["O", "8a", 0.125, 0.125, 0.125], ["O", "48f", 0.4218, 0.125, 0.125]], "relaxed_in": "r²SCAN+U (U = 1.7 eV on Mn)", "starting_structure": "a measured one from the Crystallography Open Database"}, "ground_state": {"method": "r²SCAN+U", "program": "dft", "energy_above_hull_meV_per_atom": 0, "magnetic_order": "ferromagnetic"}, "notes_on_the_results": {"notes": ["The conductivity would be 32% higher without four-phonon scattering, and unchanged in the relaxation-time approximation.", "Our own correction for the longest sound waves, which phono3py's mesh samples poorly, gives 15% of the conductivity.", "Tunnelling isn't calculated again for the mean values without four-phonon scattering, with one isotope of each element and in grains, but is held at 0.78 W/(m K).", "By the fitted force constants, the lowest optical mode at Γ is 75 cm⁻¹, with 99% of its kinetic energy on Y; and the lowest mode of the waves that double the cell, at L, is 77 cm⁻¹, moving the atoms mostly across the wavevector, with 99% of its kinetic energy on Y.", "At 600 K its phonons are strongly damped. Heat then also shifts their frequencies, which is left out, and can change the value by a third or more.", "A separate calculation of its harmonic spectrum, by frozen waves, found no imaginary mode at its own wavevectors."]}, "run_times": {"this_property": ["Drawing of randomly displaced supercells: 1 s on 4 vCPUs (Intel Xeon).", "r²SCAN+U single point, 36 runs (spin-polarised): from 25 s (66 atoms, 9 k-points) to 2.4 min (110 atoms, 16 k-points) on 16 vCPUs (AMD EPYC), summing to 37 min.", "PBEsol+U single point, 2 runs (22 atoms, spin-polarised): 13 s (4×4×4 k-mesh) and 17 s (6×6×6 k-mesh) on 4 vCPUs (AMD EPYC).", "PBEsol+U relaxation (22 atoms, 4×4×4 k-mesh, spin-polarised, 5 steps): 18 s on 4 vCPUs (AMD EPYC).", "PBEsol+U single point with band energies (22 atoms, 6×6×6 k-mesh, bands at 20 k-points, spin-polarised): 10 s on 16 vCPUs (AMD EPYC).", "PBEsol+U single point with band energies (22 atoms, 6×6×6 k-mesh, bands at 5 k-points, spin-polarised): 18 s on 4 vCPUs (AMD EPYC).", "PBEsol+U DFPT permittivity and Born charges with their ground state (22 atoms, 5×5×5 k-mesh, 6×6×6 k-mesh for the field's response in a reduced basis, spin-polarised): 2.4 min on 16 vCPUs (AMD EPYC).", "phono3py and FourPhonon, phonon Boltzmann transport with three-phonon scattering and randomly sampled four-phonon processes, after a fit of force constants to given forces (22 atoms, 343 three-phonon q-points): 76 s on 16 vCPUs (AMD EPYC).", "Together these used 11 vCPU-hours."]}}